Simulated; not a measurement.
{"formula": "LaAlO3", "space_group": "R-3c", "property": "Seebeck coefficient against doping and temperature", "of": {"carriers": "holes"}, "method": {"name": "Boltzmann equation at a constant relaxation time, on r²SCAN's bands with spin–orbit coupling", "program": "The DFT code and BoltzTraP2 26.3.1", "known_error": "In our only tests with gaps over 1 eV in r²SCAN, on three oxides and TiCoSb, whose gaps reach 2.2 eV, it fell short of all 14 measured coefficients, typically by a third."}, "notes": ["BoltzTraP2 interpolated the bands from 258 k-points that symmetry leaves distinct, and misses further points near the edges by about 2 meV.", "Each mass is that of one parabolic band with as many holes and the same conductivity or Seebeck coefficient.", "The values without an axis are for grains of all orientations side by side.", "While one sign of carrier conducts, the coefficient depends on how the relaxation time changes with energy, and not on its length. The second set of values has scattering in proportion to the density of states, which in doped crystals missed measurements by more, nearly always falling short, and sometimes had the wrong sign.", "Doping only moves the Fermi level in the static crystal's bands, which is crude at 10²¹ per cm³. Phonon drag and polarons are left out, and whether the crystal can be so doped or so heated isn't calculated.", "The remaining notes are on the crystal's structure and ground state.", "The gap in r²SCAN is typically 20 to 30% too narrow, by our tests."], "caution": "Some of these results are doubtful; see the notes after them.", "structure": {"cell": {"a": 5.368, "c": 13.11}, "sites": [["La", "6a", 0, 0, 0.25], ["Al", "6b", 0, 0, 0], ["O", "18e", 0.4704, 0, 0.25]], "relaxed_in": "r²SCAN", "starting_structure": "a measured one from the Crystallography Open Database"}, "values": {"net_doping_per_cm3": [1e+18, 1e+19, 1e+20, 1e+21], "seebeck_coefficient_microvolt_per_K": {"300 K": [739, 541, 345, 167], "600 K": [837, 639, 441, 248], "900 K": [888, 690, 492, 296]}, "seebeck_coefficient_with_scattering_by_density_of_states_microvolt_per_K": {"300 K": [658, 460, 266, 99], "600 K": [770, 572, 375, 190], "900 K": [842, 644, 446, 255]}, "seebeck_coefficient_by_axis_microvolt_per_K": {"a": {"300 K": [735, 536, 341, 163], "600 K": [832, 634, 436, 244], "900 K": [885, 687, 489, 293]}, "c": {"300 K": [746, 548, 352, 173], "600 K": [844, 646, 448, 255], "900 K": [892, 694, 496, 299]}}, "conductivity_over_relaxation_time_1e18_per_ohm_m_s": {"300 K": [0.015, 0.15, 1.5, 14], "600 K": [0.012, 0.12, 1.2, 11], "900 K": [0.01, 0.1, 1.0, 9.7]}, "conductivity_over_relaxation_time_by_axis_1e18_per_ohm_m_s": {"a": {"300 K": [0.014, 0.14, 1.4, 13], "600 K": [0.011, 0.11, 1.0, 10], "900 K": [0.0088, 0.088, 0.88, 8.5]}, "c": {"300 K": [0.017, 0.17, 1.7, 16], "600 K": [0.014, 0.14, 1.4, 14], "900 K": [0.012, 0.12, 1.2, 12]}}, "fermi_level_below_the_valence_band_top_eV": {"300 K": [-0.15, -0.09, -0.03, 0.04], "600 K": [-0.38, -0.26, -0.14, -0.01], "900 K": [-0.62, -0.44, -0.26, -0.08]}, "conductivity_mass_in_electron_masses": {"300 K": [1.9, 1.9, 1.9, 2.1], "600 K": [2.4, 2.4, 2.4, 2.5], "900 K": [2.8, 2.8, 2.8, 2.9]}, "seebeck_mass_in_electron_masses": {"300 K": [6.7, 6.7, 6.8, 7.2], "600 K": [7.1, 7.2, 7.2, 7.2], "900 K": [7.1, 7.1, 7.1, 7.1]}, "highest_power_factor_over_relaxation_time_1e10_W_per_m_K2_s": {"300 K": 38, "600 K": 69, "900 K": 85}, "doping_at_that_power_factor_per_cm3": {"300 K": 1e+21, "600 K": 1e+21, "900 K": 1e+21}, "seebeck_coefficient_at_that_power_factor_microvolt_per_K": {"300 K": 167, "600 K": 248, "900 K": 296}, "gap_of_these_bands_eV": 4.38}, "ground_state": {"method": "r²SCAN", "program": "dft", "energy_above_hull_meV_per_atom": 0, "magnetic_order": "none"}, "notes_on_the_results": {"notes": ["The bands have a gap of 4.38 eV, against a gap of 4.38 eV without spin–orbit coupling. r²SCAN puts empty f bands too low and filled ones too high, so these results would be unreliable if the narrow f bands of La lay near a band edge, which this calculation doesn't tell.", "Within 0.3 eV of their top, the valence bands have maxima at the zone-boundary point k = (0, 0.5, 1) (3 valleys), at Γ (one valley, 0.02 eV lower), at Γ (one valley, 0.05 eV lower), at Γ (one valley, shared by 2 bands, 0.15 eV lower) and further off at other points. Here k is in the reciprocal axes of the conventional cell. Valleys with a barrier of under 15 meV between them count as one.", "The highest power factor is sought among the dopings of 10¹⁷ to 10²¹ per cm³ that give the coefficient the carriers' own sign, and leave the Fermi level within 0.5 eV of the gap. At 300, 600 and 900 K it is still rising at one of those limits."]}, "run_times": {"this_property": ["r²SCAN+SOC single point with band energies, 2 runs (10 atoms, 108 k-points): 14 s (bands at 44 k-points) and 52 s (bands at 232 k-points) on 16 vCPUs (AMD EPYC).", "r²SCAN+SOC single point with band energies (10 atoms, 108 k-points, bands at 10 k-points): 25 s on 4 vCPUs (Intel Xeon).", "BoltzTraP2, band interpolation and Boltzmann transport (10 atoms, 15 bands, 258 irreducible k-points): 15 s on 4 vCPUs (Intel Xeon).", "BoltzTraP2, band interpolation and search for valleys (10 atoms, 15 bands, 258 irreducible k-points): 4 s on 4 vCPUs (Intel Xeon).", "Together these used 21 vCPU-minutes."]}}